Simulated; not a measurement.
{"formula": "SnSe", "space_group": "Cmcm", "property": "Seebeck coefficient against doping and temperature", "of": {"carriers": "holes"}, "method": {"name": "Boltzmann equation at a constant relaxation time, on HSE06's bands with spin–orbit coupling, as our own script fitted them to its levels and r²SCAN's", "program": "The DFT code and BoltzTraP2 26.3.1", "known_error": "In our tests on 16 doped crystals with gaps under 1 eV in r²SCAN, it missed 66 measured coefficients by 20 μV/K in the median, and nine in ten by under 70."}, "notes": ["BoltzTraP2 interpolated the bands from 544 k-points that symmetry leaves distinct, and misses further points near the edges by about 1 meV.", "The undoped values hang on the gap, and the coefficient above all on the assumption that electrons and holes have the same relaxation time. At 300 K they hold only for a perfect crystal, since a real one's defects can outnumber so few carriers.", "Each mass is that of one parabolic band with as many holes and the same conductivity or Seebeck coefficient. Those are of the holes alone, and count the undoped crystal's own among them.", "The values without an axis are for grains of all orientations side by side.", "While one sign of carrier conducts, the coefficient depends on how the relaxation time changes with energy, and not on its length. The second set of values has scattering in proportion to the density of states, which in doped crystals missed measurements by more, nearly always falling short, and sometimes had the wrong sign.", "Doping only moves the Fermi level in the static crystal's bands, which is crude at 10²¹ per cm³. Phonon drag and polarons are left out, and whether the crystal can be so doped or so heated isn't calculated.", "The remaining notes are on the crystal's structure and ground state.", "A real form can lie above another if it is made at high pressure or temperature. DFT can also misrank two forms, as r²SCAN puts rutile above anatase, and hcp Co above bcc."], "caution": "The crystal's structure or ground state is in some doubt; see the notes after the results.", "structure": {"cell": {"a": 4.249, "b": 11.787, "c": 4.224}, "sites": [["Sn", "4c", 0, 0.1252, 0.25], ["Se", "4c", 0, 0.3547, 0.25]], "relaxed_in": "r²SCAN+rVV10", "starting_structure": "a measured one from the Crystallography Open Database"}, "values": {"net_doping_per_cm3": [1e+18, 1e+19, 1e+20, 1e+21], "seebeck_coefficient_microvolt_per_K": {"300 K": [310, 148, 78, 23], "600 K": [425, 273, 147, 49], "900 K": [144, 335, 201, 78]}, "seebeck_coefficient_with_scattering_by_density_of_states_microvolt_per_K": {"300 K": [236, 75, 3, 8], "600 K": [322, 155, 32, 8], "900 K": [106, 205, 72, 9]}, "seebeck_coefficient_by_axis_microvolt_per_K": {"a": {"300 K": [314, 151, 81, 24], "600 K": [453, 277, 148, 51], "900 K": [382, 358, 202, 83]}, "b": {"300 K": [300, 137, 59, 23], "600 K": [195, 243, 118, 54], "900 K": [-358, 107, 172, 91]}, "c": {"300 K": [308, 148, 78, 22], "600 K": [450, 275, 149, 46], "900 K": [394, 358, 203, 74]}}, "conductivity_over_relaxation_time_1e18_per_ohm_m_s": {"300 K": [0.24, 2.2, 18, 100], "600 K": [0.21, 1.9, 16, 99], "900 K": [0.58, 1.7, 14, 90]}, "conductivity_over_relaxation_time_by_axis_1e18_per_ohm_m_s": {"a": {"300 K": [0.24, 2.3, 19, 110], "600 K": [0.22, 2.0, 18, 110], "900 K": [0.46, 1.8, 15, 98]}, "b": {"300 K": [0.068, 0.6, 3.8, 15], "600 K": [0.065, 0.47, 3.3, 15], "900 K": [0.57, 0.46, 2.7, 14]}, "c": {"300 K": [0.4, 3.7, 30, 190], "600 K": [0.35, 3.2, 28, 180], "900 K": [0.72, 2.8, 24, 160]}}, "undoped_seebeck_coefficient_microvolt_per_K": {"300 K": 170, "600 K": 79, "900 K": 36}, "undoped_seebeck_coefficient_with_scattering_by_density_of_states_microvolt_per_K": {"300 K": 478, "600 K": 160, "900 K": 31}, "undoped_seebeck_coefficient_by_axis_microvolt_per_K": {"a": {"300 K": 775, "600 K": 471, "900 K": 341}, "b": {"300 K": -714, "600 K": -471, "900 K": -388}, "c": {"300 K": 757, "600 K": 470, "900 K": 360}}, "undoped_conductivity_over_relaxation_time_1e18_per_ohm_m_s": {"300 K": 0.00029, "600 K": 0.065, "900 K": 0.55}, "undoped_conductivity_over_relaxation_time_by_axis_1e18_per_ohm_m_s": {"a": {"300 K": 0.00019, "600 K": 0.044, "900 K": 0.37}, "b": {"300 K": 0.00035, "600 K": 0.081, "900 K": 0.71}, "c": {"300 K": 0.00033, "600 K": 0.07, "900 K": 0.58}}, "undoped_carriers_of_each_sign_per_cm3": {"300 K": 730000000000000.0, "600 K": 1.8e+17, "900 K": 1.8e+18}, "fermi_level_below_the_valence_band_top_eV": {"300 K": [-0.02, 0.06, 0.21, 0.47], "600 K": [-0.12, 0.01, 0.18, 0.46], "900 K": [-0.19, -0.07, 0.13, 0.44]}, "conductivity_mass_in_electron_masses": {"300 K": [0.12, 0.13, 0.16, 0.27], "600 K": [0.14, 0.15, 0.17, 0.29], "900 K": [0.17, 0.18, 0.2, 0.31]}, "seebeck_mass_in_electron_masses": {"300 K": [0.24, 0.28, 0.58, 0.77], "600 K": [0.37, 0.41, 0.64, 0.82], "900 K": [0.54, 0.56, 0.69, 0.9]}, "highest_power_factor_over_relaxation_time_1e10_W_per_m_K2_s": {"300 K": 14, "600 K": 42, "900 K": 70}, "doping_at_that_power_factor_per_cm3": {"300 K": 2e+20, "600 K": 3e+20, "900 K": 3e+20}, "seebeck_coefficient_at_that_power_factor_microvolt_per_K": {"300 K": 62, "600 K": 105, "900 K": 133}, "with_a_coefficient_of_at_least_100_microvolt_per_K": {"highest_power_factor_over_relaxation_time_1e10_W_per_m_K2_s": {"300 K": 7.1}, "doping_at_that_power_factor_per_cm3": {"300 K": 4e+19}, "seebeck_coefficient_at_that_power_factor_microvolt_per_K": {"300 K": 101}}, "gap_of_these_bands_eV": 0.45}, "ground_state": {"method": "r²SCAN+rVV10", "program": "dft", "energy_above_hull_meV_per_atom": 20, "magnetic_order": "none"}, "notes_on_the_results": {"notes": ["The bands are r²SCAN's, corrected by a fit to HSE06's own levels at 56 k-points. Near the edges the fit misses a point that is left out of it by about 3 meV, on average.", "The bands have a gap of 0.45 eV, against a gap of 0.29 eV in r²SCAN with spin–orbit coupling.", "Within 0.3 eV of their top, the valence bands have maxima at a point near k = (0, 1, 0.33) (2 valleys), at a point near k = (0.41, 0.99, 0) (2 valleys, 0.11 eV lower) and at a point near k = (0.37, 0, 0) (2 valleys, 0.22 eV lower). Here k is in the reciprocal axes of the conventional cell. Valleys with a barrier of under 15 meV between them count as one.", "The undoped crystal's own electrons and holes change the coefficient by 10 μV/K or more up to 10¹⁸ per cm³ at 600 K and up to 10¹⁹ at 900 K, and the second set's often at heavier doping and lower temperature too. Those values hang on the gap, and on giving electrons and holes the same relaxation time.", "The highest power factor is sought among the dopings of 10¹⁷ to 10²¹ per cm³ that give the coefficient the carriers' own sign, and leave the Fermi level within 0.5 eV of the gap. At 300 K its coefficient is under 100 μV/K in size, so the carriers' own conduction of heat would leave a poor thermoelectric.", "The remaining notes are on the crystal's structure and ground state.", "The crystal lies 20 meV per atom above another structure of this formula, one from the Materials Project in space group Pnma.", "In r²SCAN+rVV10, a gap as narrow as this crystal's is often half the real one, or less."]}, "run_times": {"this_property": ["r²SCAN single point, 2 runs (4 atoms): 4 s (120 k-points) and 7 s (420 k-points) on 4 vCPUs (AMD EPYC).", "r²SCAN single point with band energies, 3 runs (4 atoms, 216 k-points): from 7 s (bands at 203 k-points) to 7 s (bands at 24 k-points) on 4 vCPUs (AMD EPYC), summing to 21 s.", "r²SCAN+SOC single point with band energies, 4 runs (4 atoms, 200 k-points): from 9 s (bands at 80 k-points) to 14 s (bands at 208 k-points) on 16 vCPUs (AMD EPYC), summing to 47 s.", "r²SCAN+SOC single point with band energies, 4 runs (4 atoms, 200 k-points): from 9 s (bands at 40 k-points) to 14 s (bands at 18 k-points) on 4 vCPUs (AMD EPYC), summing to 46 s.", "Gaussian-process model of a hybrid's correction to the bands, 3 runs: 1 to 2 s each on 4 vCPUs (AMD EPYC), summing to 4 s.", "HSE06+SOC single point with band energies, 2 runs (4 atoms, 75 k-points, light settings): 47 s (bands at 17 k-points) and 51 s (bands at 21 k-points) on 16 vCPUs (AMD EPYC).", "BoltzTraP2, band interpolation and Boltzmann transport (4 atoms, 4 bands, 544 irreducible k-points): 32 s on 4 vCPUs (AMD EPYC).", "BoltzTraP2, band interpolation and search for valleys (4 atoms, 4 bands, 544 irreducible k-points): 29 s on 4 vCPUs (AMD EPYC).", "Together these used 48 vCPU-minutes."]}}